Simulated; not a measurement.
{"formula": "Mg2CuGa", "space_group": "Cmcm", "property": "Bader charges", "method": {"name": "r²SCAN, with Bader's analysis of the density", "program": "our DFT code", "known_error": "In our tests on over 100 crystals, our DFT code's and VASP's mean charges of an element differed by 0.01 e in the median, and by about 0.3 e at most, in perchlorates, where our DFT code's match a calculation with all the electrons."}, "notes": ["A Bader charge is not an oxidation state: in a salt it's usually smaller, and in an alloy it also counts how the atoms share the space.", "Our own script averages the atoms' charges, and gives any maximum of the density on a bond between two like atoms of a non-metal or metalloid to those atoms.", "Electrons between the atoms, as in an electride, count as an atom's unless the density has a maximum there."], "values": {"mean_charges_e": {"Mg": 1.52, "Cu": -1.01, "Ga": -2.04}, "mean_basin_volumes_Å3": {"Mg": 6.8, "Cu": 22.5, "Ga": 32.7}}, "structure": {"cell": {"a": 8.006, "b": 6.662, "c": 5.163}, "sites": [["Mg", "8g", 0.1844, 0.3412, 0.25], ["Cu", "4a", 0, 0, 0], ["Ga", "4c", 0, 0.6889, 0.25]], "relaxed_in": "r²SCAN", "starting_structure": "a calculated one from the Alexandria database"}, "ground_state": {"method": "r²SCAN", "program": "our DFT code", "energy_above_hull_meV_per_atom": 54, "magnetic_order": "none"}, "run_times": {"this_property": ["Our DFT code, r²SCAN single point with Bader charges (8 atoms, 640 k-points): 40 s on 4 vCPUs (Intel Xeon)."]}}